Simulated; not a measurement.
{"formula": "Au2SnBi", "space_group": "R3m", "property": "Mössbauer parameters", "of": {"nucleus": "119Sn"}, "method": {"name": "r²SCAN+rVV10", "program": "dft", "known_error": "In our tests its isomer shifts missed 27 measured ones by 0.12 mm/s on average, and its splittings were typically a quarter off, and too large for tin(II)."}, "notes": ["The parameters are for atoms at rest. Velocities are for the γ ray of 23.87 keV. The splitting has the sign of eQVzz, for the excited level's tabulated quadrupole moment Q of −132 mb (Stone, IAEA, INDC(NDS)-0833, 2021).", "The isomer shift is against CaSnO₃ or SnO₂, from the density at the nucleus by a straight line that is fitted to the measured shifts of 27 sites. How well it ranks similar crystals hasn't been tested.", "Spin–orbit coupling is left out, which can move the gradients at and beside Au, Sn and Bi. In our tests it moved some heavy elements' by next to nothing, and Bi's in Bi₂Se₃ by over half."], "structure": {"cell": {"a": 4.142, "c": 19.633}, "sites": [["Au", "3a", 0, 0, 0], ["Au", "3a", 0, 0, 0.152], ["Sn", "3a", 0, 0, 0.4076], ["Bi", "3a", 0, 0, 0.5784]], "relaxed_in": "r²SCAN+rVV10", "starting_structure": "a calculated one from the Alexandria database"}, "values": {"sites": {"Sn": {"isomer_shift_mm_per_s": 2.41, "quadrupole_splitting_mm_per_s": -0.29, "Vzz_1e21_V_per_m2": 3.54, "asymmetry": 0, "Vzz_axis": "along c"}}}, "ground_state": {"method": "r²SCAN+rVV10", "program": "dft", "energy_above_hull_meV_per_atom": 73, "magnetic_order": "none"}, "notes_on_the_results": {"notes": ["By Löwdin's projections, Sn's valence shell holds 1.74 s and 2.63 p electrons, of which the p orbital along the axis of Vzz holds 0.84 electrons, and the two across it 0.89 each on average. These counts move charge from anions to cations, so they compare only between sites with like neighbours, and to about 0.03 electron. In our tests an imbalance of under 0.2 electron followed the gradient poorly. In a few test crystals an s electron was worth about +3.6 mm/s of shift, and a p electron −0.4.", "The remaining notes are on the crystal's structure and ground state.", "The crystal lies 73 meV per atom above another structure of this formula, one from Alexandria in space group Pmmn."]}, "run_times": {"this_property": ["r²SCAN+rVV10 single point with electric field gradients, 2 runs (4 atoms): 8 s (4,000 k-points) and 17 s (10,976 k-points) on 16 vCPUs (AMD EPYC).", "r²SCAN+rVV10 single point (4 atoms, 2,560 k-points): 26 s on 4 vCPUs (AMD EPYC).", "Together these used 8.4 vCPU-minutes."]}}